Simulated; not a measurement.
{"material": "amorphous Ta₅₇Ga₃₁Hf₁₂ oxide", "nominal_atomic_percent": {"Ga": 9.9, "Hf": 3.83, "O": 68.05, "Ta": 18.21}, "how_its_cells_were_made": "The learned potential PET-MAD-S 1.6 cooled 6 melts of about 100 atoms (starting temperature 3900 to 4400 K) at 87 to 97 K/ps, with its pressure corrected to DFT's, to 45% of their starting temperature, and then to 300 K in a few ps. VASP, in r²SCAN+rVV10 without spin, then relaxed each glass's atoms and volume at 0 K. Springs kept the hot anions from pairing. So fast a quench leaves more disorder than a real glass has, and the composition may really crystallise or unmix.", "cell": "Number 6 of 6. One cell's values scatter about the glass's.", "atoms_in_the_cell": {"Ga": 10, "Hf": 4, "O": 68, "Ta": 18}, "structure": {"method": "A learned potential's quench, last relaxed in r²SCAN+rVV10 by our DFT code.", "cubic_cell_side_angstrom": 10.862, "positions_angstrom": {"Ga": [[9.45, 10.22, 7.12], [3.18, 2.15, 8.71], [7.47, 0.34, 5.09], [6.75, 1.38, 8.22], [6.02, 5.68, 8.33], [0.84, 7.34, 1.1], [10.18, 7.56, 6.91], [7.17, 8.42, 2.31], [9.99, 7.92, 3.37], [2.72, 1.37, 0.87]], "Hf": [[4.37, 8.92, 5.31], [5.57, 2.99, 10.8], [0.61, 5.32, 8.65], [2.01, 9.93, 7.42]], "O": [[0.12, 3.44, 1.54], [4.0, 4.53, 0.35], [4.17, 5.26, 3.14], [10.14, 6.43, 2.09], [7.65, 2.9, 7.68], [4.26, 1.4, 4.13], [9.3, 10.86, 5.3], [0.23, 2.58, 4.85], [10.16, 2.42, 10.11], [2.82, 2.49, 6.88], [0.53, 5.33, 4.44], [7.86, 8.37, 0.58], [10.73, 7.74, 5.07], [6.36, 10.04, 1.57], [6.79, 1.28, 10.11], [6.37, 1.68, 5.83], [8.51, 2.95, 1.3], [5.68, 2.03, 1.85], [5.51, 8.69, 6.91], [1.86, 5.85, 1.56], [2.53, 2.95, 1.74], [8.36, 2.71, 4.64], [1.76, 0.85, 8.67], [3.6, 0.04, 1.69], [2.99, 9.09, 8.97], [4.16, 9.41, 3.33], [7.14, 1.07, 3.34], [4.49, 6.67, 8.51], [4.92, 1.55, 7.99], [6.36, 4.14, 4.07], [6.05, 9.67, 9.46], [9.86, 0.95, 7.88], [10.59, 7.81, 10.6], [5.96, 4.19, 9.34], [1.52, 10.78, 3.49], [8.97, 0.24, 0.47], [8.54, 9.31, 9.35], [0.11, 9.17, 7.57], [9.99, 1.08, 2.86], [4.99, 3.61, 6.05], [6.03, 10.13, 4.53], [1.87, 3.48, 9.52], [8.89, 4.76, 5.98], [6.39, 4.33, 1.4], [1.0, 0.25, 6.08], [3.05, 5.46, 5.57], [8.43, 8.73, 3.52], [8.55, 8.52, 6.8], [3.9, 1.88, 10.4], [0.93, 6.45, 7.0], [0.05, 3.7, 7.61], [2.44, 8.44, 0.79], [2.57, 8.34, 6.17], [8.87, 4.53, 3.1], [5.1, 7.1, 4.95], [0.07, 5.04, 10.63], [7.47, 10.74, 7.31], [1.0, 0.77, 0.7], [2.35, 7.76, 3.69], [7.18, 7.1, 8.8], [8.43, 5.74, 0.02], [6.29, 6.88, 2.49], [3.68, 10.69, 6.3], [4.72, 7.16, 0.37], [0.44, 8.73, 2.34], [2.11, 6.24, 9.73], [9.76, 6.5, 8.46], [6.42, 5.41, 6.52]], "Ta": [[1.7, 6.76, 5.18], [3.48, 7.5, 9.81], [5.11, 5.74, 1.61], [0.12, 0.74, 4.53], [7.37, 10.27, 10.75], [2.36, 9.38, 2.48], [9.59, 4.81, 1.21], [7.16, 3.59, 6.05], [8.9, 7.41, 10.03], [4.3, 1.71, 6.07], [7.28, 2.96, 2.83], [6.95, 8.85, 7.96], [0.22, 2.09, 8.57], [10.21, 1.56, 1.06], [9.97, 4.13, 4.64], [4.83, 5.29, 4.97], [5.24, 0.3, 2.94], [2.01, 4.3, 0.58]]}}, "density": {"method": "The volume that VASP's r²SCAN+rVV10 gave after the learned potential's quench.", "known_error": "It was 4% from the measured density (root mean square) in 45 oxide glasses and dense films.", "g_per_cm3": 7.46}, "thermal_conductivity": {"method": "Calculated by the harmonic theory of Allen and Feldman, in r²SCAN+rVV10 without spin, by our plane-wave PAW DFT code. That relaxed the cell's atoms again at its volume, to 0.003 eV/Å, and found its force constants by perturbation theory, at 500 eV and Γ. They were interpolated to 4×4×4 wavevectors, with the long-ranged forces of the Born charges. A mode's diffusivity sums its couplings to the others by the heat flux, and we gave that sum's delta function a Gaussian's standard deviation of 1.1 meV, which is four spacings of the lower half of the modes. The modes have Bose–Einstein statistics, and the structure is frozen at every temperature. Anharmonicity, the long free paths of sound waves, any electrons' heat and a film's interfaces are left out.", "known_error": "It usually reads low, and it failed its check on films. For about 55 bulk oxide glasses at room temperature, it gave a median 0.8 of the measured value, and 0.65 to 1.1 for eight in ten. About a quarter of those were measured as diffusivities, which we multiplied by our own heat capacities. For 19 oxide and nitride films the median was 0.8 too, but that range was 0.5 to 1.6, and it predicted the changes between one laboratory's films no better than assuming none. In–Zn and In–Ga–Zn oxides read 0.45 to 0.75, and no oxide of Hf or Zr could be checked. Other temperatures are nearly unchecked, and the cold values can be much lower still, as Si₃N₄'s was at 100 K.", "at_300_k_w_per_m_k": 0.685, "along_x_y_and_z_at_300_k_w_per_m_k": [0.664, 0.702, 0.689], "by_temperature_w_per_m_k": {"100 K": 0.348, "150 K": 0.47, "200 K": 0.563, "250 K": 0.633, "300 K": 0.685, "400 K": 0.754, "500 K": 0.794, "600 K": 0.819}}, "dielectric_response": {"method": "Perturbation theory in r²SCAN+rVV10 by our DFT code, on a shifted 2×2×2 mesh, with the ions' part from the harmonic modes at Γ. One soft mode can dominate that part in a cell.", "known_error": "These weren't themselves checked against measurements. In 356 oxide cells both constants were a median 2% above those of a method in VASP, whose static constant erred by about 25% against measured oxides. That one was 1.6 to 1.8 times too high for five of nine films with much La or Zr, and only 0.4 to 0.6 of the four highest measured constants, those of Nb₂O₅, SrTa₂O₆, LaLuO₃ and a bismuth borate.", "electronic_dielectric_constant": 4.18, "static_dielectric_constant": 19.0, "mean_born_charges_e": {"Ga": 3.21, "Hf": 5.49, "O": -2.36, "Ta": 5.92}}, "run_times": ["r²SCAN+rVV10 relaxation, perturbation theory with a field and Allen–Feldman sums in our DFT code (100 atoms): 559 s on 16 vCPUs (AMD EPYC)."]}